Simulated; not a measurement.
{"formula": "CaLaFeWO6", "space_group": "P1", "property": "electric field gradients and quadrupole couplings", "method": {"name": "r²SCAN+U (U = 2.5 eV on Fe and 3 eV on W)", "program": "dft", "known_error": "In our tests on 74 crystals, none a known magnet or with a U, 83 quadrupole couplings lay typically 10% from the measured ones, but small ones can be far off, and in four salts with nearly degenerate d orbitals Fe's Mössbauer splittings were mostly 1.6 to 3 times too large."}, "notes": ["The gradients are for atoms at rest. Vzz is the tensor's principal value of largest size. A coupling is the size of eQVzz/h, for the isotope's tabulated quadrupole moment Q (Stone, IAEA, INDC(NDS)-0833, 2021). A site's number counts its element's sites in the structure's order.", "Spin–orbit coupling is left out, which can move the gradients at and beside W. In our tests it moved some heavy elements' by next to nothing, and Bi's in Bi₂Se₃ by over half.", "We haven't compared a gradient at W1 and W2 with measurement, so the known error doesn't cover it.", "The gradients are those of the magnetic state, whose order, uneven filling of the orbitals or slight distortion can give a site a gradient or an asymmetry that the structure's symmetry forbids. Where it makes a site's atoms differ, the largest is given. An NQR line leaves out the hyperfine field of that order, which would split it.", "The remaining notes are on the crystal's structure and ground state.", "The gap in r²SCAN+U may be too narrow, but a U on Mo or W can also open a gap in a crystal that is really a metal.", "The magnetic orders were compared without spin–orbit coupling, which is strong on W, and can change which is lowest.", "r²SCAN+U can choose the wrong magnetic order, or give one to a crystal that really has none."], "caution": "Some of these results are doubtful; see the notes after them.", "structure": {"cell": {"a": 5.549, "b": 5.737, "c": 7.852, "alpha": 90.44, "beta": 90.44, "gamma": 91.84}, "sites": [["Ca", "1a", 0, 0, 0], ["Ca", "1a", 0.49, 0.3884, 0.4944], ["La", "1a", 0.4642, 0.4913, 0], ["La", "1a", 0.9483, 0.8971, 0.5006], ["Fe", "1a", 0.4726, 0.9445, 0.2471], ["Fe", "1a", 0.9724, 0.4453, 0.7486], ["W", "1a", 0.4714, 0.9479, 0.7497], ["W", "1a", 0.9774, 0.4418, 0.2506], ["O", "1a", 0.075, 0.4695, 0.4825], ["O", "1a", 0.1733, 0.7361, 0.1956], ["O", "1a", 0.1773, 0.746, 0.7977], ["O", "1a", 0.2634, 0.2462, 0.2027], ["O", "1a", 0.2739, 0.2251, 0.8046], ["O", "1a", 0.3798, 0.976, 0.5147], ["O", "1a", 0.5777, 0.9226, 0.9803], ["O", "1a", 0.6605, 0.6621, 0.6915], ["O", "1a", 0.6871, 0.6338, 0.2955], ["O", "1a", 0.7604, 0.1574, 0.6978], ["O", "1a", 0.7728, 0.1528, 0.2983], ["O", "1a", 0.8877, 0.4112, 0.0148]], "relaxed_in": "r²SCAN+U (U = 2.5 eV on Fe and 3 eV on W)", "starting_structure": "a calculated one from the Materials Project"}, "values": {"sites": {"Ca1": {"Vzz_1e21_V_per_m2": -1.55, "asymmetry": 0.07, "isotope": "43Ca", "quadrupole_coupling_size_MHz": 1.53, "highest_NQR_line_MHz": 0.328}, "Ca2": {"Vzz_1e21_V_per_m2": -1.96, "asymmetry": 0.35, "isotope": "43Ca", "quadrupole_coupling_size_MHz": 1.93, "highest_NQR_line_MHz": 0.408}, "La1": {"Vzz_1e21_V_per_m2": -9.77, "asymmetry": 0.77, "Vzz_axis": "at 35° to its shortest bond (to O)", "isotope": "139La", "quadrupole_coupling_size_MHz": 48.7, "highest_NQR_line_MHz": 9.77}, "La2": {"Vzz_1e21_V_per_m2": -7.95, "asymmetry": 0.41, "Vzz_axis": "at 42° to its shortest bond (to O)", "isotope": "139La", "quadrupole_coupling_size_MHz": 39.6, "highest_NQR_line_MHz": 8.33}, "Fe1": {"Vzz_1e21_V_per_m2": 15.8, "asymmetry": 0.06}, "Fe2": {"Vzz_1e21_V_per_m2": 14.8, "asymmetry": 0.04}, "W1": {"Vzz_1e21_V_per_m2": 6.96, "asymmetry": 0.42}, "W2": {"Vzz_1e21_V_per_m2": -9.76, "asymmetry": 0.47}, "O1": {"Vzz_1e21_V_per_m2": -1.36, "asymmetry": 0.57, "isotope": "17O", "quadrupole_coupling_size_MHz": 0.841, "highest_NQR_line_MHz": 0.239}, "O2": {"Vzz_1e21_V_per_m2": 3.96, "asymmetry": 0.49, "isotope": "17O", "quadrupole_coupling_size_MHz": 2.45, "highest_NQR_line_MHz": 0.705}, "O3": {"Vzz_1e21_V_per_m2": -4.19, "asymmetry": 0.66, "isotope": "17O", "quadrupole_coupling_size_MHz": 2.59, "highest_NQR_line_MHz": 0.726}, "O4": {"Vzz_1e21_V_per_m2": 3.84, "asymmetry": 0.59, "isotope": "17O", "quadrupole_coupling_size_MHz": 2.38, "highest_NQR_line_MHz": 0.673}, "O5": {"Vzz_1e21_V_per_m2": 3.91, "asymmetry": 0.59, "isotope": "17O", "quadrupole_coupling_size_MHz": 2.42, "highest_NQR_line_MHz": 0.685}, "O6": {"Vzz_1e21_V_per_m2": -1.44, "asymmetry": 1.0, "isotope": "17O", "quadrupole_coupling_size_MHz": 0.894, "highest_NQR_line_MHz": 0.237}, "O7": {"Vzz_1e21_V_per_m2": -1.35, "asymmetry": 0.69, "isotope": "17O", "quadrupole_coupling_size_MHz": 0.836, "highest_NQR_line_MHz": 0.233}, "O8": {"Vzz_1e21_V_per_m2": 3.84, "asymmetry": 0.52, "isotope": "17O", "quadrupole_coupling_size_MHz": 2.38, "highest_NQR_line_MHz": 0.681}, "O9": {"Vzz_1e21_V_per_m2": -4.0, "asymmetry": 0.75, "isotope": "17O", "quadrupole_coupling_size_MHz": 2.48, "highest_NQR_line_MHz": 0.683}, "O10": {"Vzz_1e21_V_per_m2": 3.94, "asymmetry": 0.58, "isotope": "17O", "quadrupole_coupling_size_MHz": 2.44, "highest_NQR_line_MHz": 0.692}, "O11": {"Vzz_1e21_V_per_m2": 4.13, "asymmetry": 0.42, "isotope": "17O", "quadrupole_coupling_size_MHz": 2.56, "highest_NQR_line_MHz": 0.743}, "O12": {"Vzz_1e21_V_per_m2": 1.44, "asymmetry": 0.57, "isotope": "17O", "quadrupole_coupling_size_MHz": 0.891, "highest_NQR_line_MHz": 0.253}}}, "ground_state": {"method": "r²SCAN+U", "program": "dft", "energy_above_hull_meV_per_atom": 51, "magnetic_order": "ferrimagnetic"}, "notes_on_the_results": {"notes": ["Where the asymmetry is near 1, Vzz's sign and axis say little.", "The remaining notes are on the crystal's structure and ground state.", "The lowest calculated mixture of competing phases rests on the fitted energy of Fe, with which that metal's compounds are usually off by 0.1 eV for each of its atoms, and seldom by over 0.3. Alloys and other metal-rich compounds of Fe are left out in r²SCAN+U, and one of them might lower the mixture.", "Its opposed Fe and W moments are equal, as in an antiferromagnet, and it counts as ferrimagnetic only because no symmetry relates their sites.", "The electrons with a U may settle in several states, and this is the lowest that a search found in this cell."]}, "run_times": {"this_property": ["r²SCAN+U single point with electric field gradients (20 atoms, 196 k-points, spin-polarised): 2.1 min on 16 vCPUs (AMD EPYC)."]}}